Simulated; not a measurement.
{"material": "amorphous Mg₀.₅Nd₀.₅O₀.₉₁N₀.₂₃ on GaSb", "family": "amorphous insulators on silicon, germanium and other cubic channels", "design": {"channel": "GaSb", "host": "Mg", "guest": "Nd", "share": 0.5, "nitrogen": 0.2}, "what": "one cell of amorphous Mg₀.₅Nd₀.₅O₀.₉₁N₀.₂₃", "formula": "Mg26Nd26N12O47", "method": "Quenched from the melt with the learned potential PET-MAD, which also gave the vibrations, and relaxed with its cell in r²SCAN (our DFT code). The gap with vibrations is from one snapshot, so its difference from the gap at rest is noisy. A gap is at Γ. It passes over one filled level for every 20 anions, and up to as many empty ones that are spread over fewer than ten atoms. The optical permittivity is from r²SCAN in VASP.", "check_against_measurements": {"summary": "This method failed its check, against internal photoemission from one group on 12 channels and photoemission from seven groups on silicon. Between channels, a change in the insulator's conduction edge over the channel's valence edge was 0.68 eV off (root mean square), where 0.5 was allowed and predicting no change gives 0.70. A change of insulator was 0.69 eV off for electrons, against 0.64, and 0.87 for holes, against 0.92. Without silica, both were about twice as far off as predicting no change. Against internal photoemission, the conduction edges of insulators other than silica lay 0.5 eV too low on silicon, on average, and 0.5 eV too high on germanium. Barriers for holes were 0.7 eV too high on average, and Al₂O₃'s and HfO₂'s on silicon 0.9 to 2.3 eV too high. Nine of the alloy channels weren't compared, SiGe among them. The channel's gap, which the barrier for electrons subtracts, is unchecked, as are the density, the permittivity and the bonds.", "properties": {}}, "known_limit": "Where our DFT code holds a lanthanide's 4f shell in the core, it uses pslibrary's PAW files with an added f projector. That projector was set by agreement with VASP, so a repeat in VASP isn't wholly independent.", "caveats": ["The learned potential treated Nd as La. DFT has Nd with its 4f shell in the core, so the edges leave out any 4f levels.", "By our own rule, a cell is partly crystallised if its cations' strongest Bragg peak is over half a perfect crystal's. Glassy ones have 0.15 to 0.4 of it, and some lie between.", "The hybrid's gaps of these glasses can miss those of real films by about 2 eV either way. Silica's is 9.9 eV against a measured 8.9 (Afanas'ev and Stesmans, 2000)."], "quench_ps": 13.8, "partly_crystallised": false, "density_g_cm3": 5.135, "optical_permittivity_zz": 4.252, "gap_ev": {"r2scan": 2.388, "hse06": 3.058, "dielectric_dependent_pbe0": 3.66, "dielectric_dependent_pbe0_with_vibrations": 3.483}, "cations": {"Mg": {"anions_around": 4.038, "median_bond_angstrom": 2.017}, "Nd": {"anions_around": 5.654, "median_bond_angstrom": 2.432}}, "largest_force_left_ev_angstrom": 0.049, "structure_from_learned_potential": {"lattice_angstrom": [[12.107, 0.0, 0.0], [0.0, 12.107, 0.0], [0.0, 0.0, 12.107]], "sites_fractional": [["Mg", 0.2287, 0.7083, 0.8969], ["O", 0.3604, 0.8061, 0.9587], ["N", 0.0198, 0.4057, 0.8579], ["Nd", 0.9158, 0.5126, 0.7502], ["Nd", 0.4797, 0.7314, 0.0898], ["Nd", 0.0358, 0.0299, 0.1771], ["Nd", 0.9903, 0.5041, 0.488], ["N", 0.5884, 0.6316, 0.9392], ["O", 0.0479, 0.8798, 0.3247], ["O", 0.1787, 0.5034, 0.5185], ["Nd", 0.7408, 0.6354, 0.5425], ["N", 0.8174, 0.1778, 0.4289], ["Mg", 0.5172, 0.2408, 0.2964], ["O", 0.5422, 0.9626, 0.0924], ["Mg", 0.3025, 0.1669, 0.7542], ["O", 0.3427, 0.8508, 0.2028], ["O", 0.1456, 0.8058, 0.7925], ["O", 0.2826, 0.0058, 0.8047], ["Nd", 0.7573, 0.3401, 0.3456], ["Nd", 0.8104, 0.5791, 0.166], ["Nd", 0.3922, 0.7644, 0.4012], ["O", 0.3004, 0.31, 0.4379], ["O", 0.4321, 0.2813, 0.1587], ["O", 0.3093, 0.9401, 0.4614], ["O", 0.9485, 0.7138, 0.1681], ["O", 0.9224, 0.8956, 0.7578], ["Mg", 0.2707, 0.9222, 0.0721], ["Nd", 0.4584, 0.9705, 0.8761], ["Mg", 0.833, 0.0384, 0.0398], ["O", 0.6666, 0.7445, 0.1653], ["Nd", 0.458, 0.3495, 0.5688], ["N", 0.9237, 0.6602, 0.8905], ["Nd", 0.2803, 0.4874, 0.3413], ["Nd", 0.7899, 0.0395, 0.793], ["Mg", 0.696, 0.8909, 0.1093], ["Mg", 0.6336, 0.4811, 0.8716], ["Nd", 0.7129, 0.0466, 0.3289], ["Mg", 0.0235, 0.4104, 0.1963], ["Mg", 0.7274, 0.1282, 0.5617], ["O", 0.5977, 0.3492, 0.9632], ["N", 0.6636, 0.203, 0.2278], ["O", 0.4268, 0.1849, 0.8703], ["N", 0.8326, 0.9671, 0.1927], ["Mg", 0.416, 0.0669, 0.4735], ["O", 0.0791, 0.9793, 0.5629], ["Nd", 0.9799, 0.1626, 0.5256], ["Mg", 0.7531, 0.3339, 0.6687], ["Mg", 0.5515, 0.5151, 0.3784], ["O", 0.7783, 0.9697, 0.5771], ["O", 0.944, 0.6779, 0.6177], ["O", 0.6637, 0.7198, 0.696], ["Mg", 0.204, 0.3501, 0.5596], ["Mg", 0.0101, 0.7488, 0.0149], ["O", 0.4481, 0.8517, 0.7291], ["Mg", 0.0226, 0.5275, 0.9756], ["O", 0.2968, 0.6017, 0.7701], ["N", 0.6087, 0.0071, 0.7549], ["Mg", 0.8989, 0.8293, 0.2697], ["N", 0.8082, 0.458, 0.5572], ["O", 0.3828, 0.1456, 0.6142], ["O", 0.4962, 0.4526, 0.7676], ["O", 0.1647, 0.1886, 0.8437], ["Nd", 0.2647, 0.2495, 0.0013], ["Mg", 0.4576, 0.9678, 0.2384], ["O", 0.7678, 0.4137, 0.8121], ["Nd", 0.8805, 0.3022, 0.9535], ["O", 0.5632, 0.3525, 0.4081], ["Nd", 0.258, 0.2037, 0.2781], ["O", 0.8354, 0.1884, 0.6722], ["Mg", 0.2483, 0.5097, 0.0806], ["Mg", 0.6597, 0.7688, 0.3251], ["N", 0.1054, 0.8932, 0.0505], ["Nd", 0.7489, 0.7466, 0.8757], ["Nd", 0.4776, 0.6668, 0.7724], ["O", 0.5774, 0.0722, 0.5184], ["O", 0.762, 0.9111, 0.9626], ["Mg", 0.1515, 0.9694, 0.4176], ["O", 0.9291, 0.4679, 0.3179], ["Mg", 0.5309, 0.1231, 0.6687], ["Mg", 0.9983, 0.7538, 0.7675], ["O", 0.7463, 0.1478, 0.9592], ["Mg", 0.5338, 0.2985, 0.8237], ["N", 0.9098, 0.4399, 0.0805], ["Mg", 0.1116, 0.316, 0.7606], ["O", 0.645, 0.4948, 0.2419], ["O", 0.2322, 0.6688, 0.3556], ["O", 0.3473, 0.7328, 0.5768], ["O", 0.4275, 0.108, 0.3189], ["Nd", 0.599, 0.8916, 0.6037], ["O", 0.5905, 0.6639, 0.4242], ["O", 0.5551, 0.8899, 0.347], ["Nd", 0.587, 0.1669, 0.0579], ["O", 0.4155, 0.5214, 0.4822], ["O", 0.3817, 0.5746, 0.175], ["O", 0.8095, 0.7711, 0.3975], ["N", 0.1879, 0.3771, 0.189], ["Nd", 0.2627, 0.8866, 0.6551], ["O", 0.0516, 0.3258, 0.5975], ["N", 0.147, 0.6327, 0.0312], ["Mg", 0.2878, 0.5895, 0.5978], ["O", 0.6051, 0.2632, 0.6766], ["O", 0.3366, 0.425, 0.973], ["Mg", 0.3346, 0.4516, 0.8144], ["O", 0.246, 0.086, 0.1062], ["Nd", 0.0932, 0.9957, 0.878], ["O", 0.1073, 0.1139, 0.3551], ["Nd", 0.1492, 0.7416, 0.206], ["O", 0.9738, 0.1047, 0.0019], ["Nd", 0.9286, 0.8649, 0.5489], ["Nd", 0.5094, 0.444, 0.1013], ["O", 0.2733, 0.3433, 0.7063]]}, "structure_after_r2scan": {"lattice_angstrom": [[11.714, -0.042, 0.074], [-0.042, 12.383, -0.049], [0.074, -0.049, 11.823]], "sites_fractional": [["Mg", 0.2336, 0.7077, 0.8966], ["O", 0.3603, 0.8152, 0.9646], ["N", 0.017, 0.4148, 0.8465], ["Nd", 0.9197, 0.5351, 0.7436], ["Nd", 0.4731, 0.7134, 0.0796], ["Nd", 0.0423, 0.0219, 0.1759], ["Nd", 0.9632, 0.3967, 0.4801], ["N", 0.5749, 0.6483, 0.9162], ["O", 0.048, 0.873, 0.3313], ["O", 0.1473, 0.4817, 0.5228], ["Nd", 0.761, 0.6392, 0.5299], ["N", 0.8425, 0.2162, 0.4312], ["Mg", 0.507, 0.2324, 0.3049], ["O", 0.527, 0.9768, 0.0909], ["Mg", 0.3076, 0.1615, 0.7583], ["O", 0.3418, 0.845, 0.217], ["O", 0.1483, 0.8067, 0.799], ["O", 0.2967, 0.0049, 0.804], ["Nd", 0.7408, 0.3399, 0.3174], ["Nd", 0.8091, 0.5833, 0.173], ["Nd", 0.3901, 0.7558, 0.4074], ["O", 0.3052, 0.3114, 0.4337], ["O", 0.4253, 0.269, 0.159], ["O", 0.3301, 0.9292, 0.4684], ["O", 0.9493, 0.7131, 0.1664], ["O", 0.9413, 0.9263, 0.7772], ["Mg", 0.2826, 0.9216, 0.0788], ["Nd", 0.4701, 0.9559, 0.8704], ["Mg", 0.8275, 0.0424, 0.047], ["O", 0.6513, 0.7493, 0.1615], ["Nd", 0.4566, 0.3505, 0.575], ["N", 0.9157, 0.6736, 0.8884], ["Nd", 0.2621, 0.4854, 0.351], ["Nd", 0.8004, 0.052, 0.8036], ["Mg", 0.6799, 0.8972, 0.1136], ["Mg", 0.6243, 0.4957, 0.8716], ["Nd", 0.7264, 0.0561, 0.3398], ["Mg", 0.0122, 0.4131, 0.1899], ["Mg", 0.7381, 0.1532, 0.564], ["O", 0.6059, 0.3587, 0.9659], ["N", 0.658, 0.1946, 0.2284], ["O", 0.4343, 0.1853, 0.8815], ["N", 0.8274, 0.9661, 0.1979], ["Mg", 0.4224, 0.0649, 0.4787], ["O", 0.101, 0.9572, 0.5618], ["Nd", 0.9886, 0.1229, 0.5303], ["Mg", 0.7566, 0.3445, 0.6776], ["Mg", 0.5425, 0.5197, 0.3823], ["O", 0.816, 0.9935, 0.5383], ["O", 0.934, 0.7063, 0.6244], ["O", 0.6763, 0.7306, 0.6764], ["Mg", 0.2068, 0.3374, 0.5624], ["Mg", 0.0109, 0.75, 0.013], ["O", 0.4622, 0.8467, 0.7115], ["Mg", 0.0175, 0.5334, 0.9709], ["O", 0.2941, 0.6005, 0.7722], ["N", 0.6223, 0.0091, 0.7459], ["Mg", 0.8971, 0.8298, 0.2589], ["N", 0.8141, 0.4662, 0.5726], ["O", 0.3889, 0.1551, 0.6137], ["O", 0.497, 0.4532, 0.7597], ["O", 0.1668, 0.1836, 0.85], ["Nd", 0.2686, 0.2429, 0.0033], ["Mg", 0.4564, 0.9653, 0.2501], ["O", 0.7663, 0.4375, 0.8127], ["Nd", 0.8565, 0.3257, 0.9393], ["O", 0.5579, 0.3566, 0.4032], ["Nd", 0.25, 0.2063, 0.2808], ["O", 0.8385, 0.1995, 0.6888], ["Mg", 0.2447, 0.5038, 0.0828], ["Mg", 0.6559, 0.7732, 0.3249], ["N", 0.1119, 0.8858, 0.0597], ["Nd", 0.738, 0.7578, 0.8683], ["Nd", 0.4785, 0.6618, 0.7265], ["O", 0.5913, 0.0834, 0.5141], ["O", 0.7435, 0.92, 0.9625], ["Mg", 0.1739, 0.9589, 0.4115], ["O", 0.9078, 0.4667, 0.311], ["Mg", 0.5393, 0.1273, 0.6708], ["Mg", 0.9913, 0.7768, 0.7679], ["O", 0.7493, 0.1562, 0.9635], ["Mg", 0.5334, 0.306, 0.8279], ["N", 0.8961, 0.4494, 0.0742], ["Mg", 0.107, 0.3047, 0.7652], ["O", 0.6375, 0.4998, 0.2402], ["O", 0.2285, 0.6653, 0.3617], ["O", 0.3284, 0.7213, 0.5835], ["O", 0.4131, 0.1044, 0.3233], ["Nd", 0.6192, 0.9015, 0.592], ["O", 0.5837, 0.6685, 0.4277], ["O", 0.5711, 0.9037, 0.3569], ["Nd", 0.5782, 0.1627, 0.0549], ["O", 0.4044, 0.5205, 0.4932], ["O", 0.3802, 0.5653, 0.1813], ["O", 0.8119, 0.7664, 0.3884], ["N", 0.1796, 0.3756, 0.1949], ["Nd", 0.265, 0.8808, 0.6585], ["O", 0.0672, 0.271, 0.6021], ["N", 0.1495, 0.6295, 0.0323], ["Mg", 0.2568, 0.583, 0.5997], ["O", 0.6086, 0.2682, 0.677], ["O", 0.3401, 0.4185, 0.9772], ["Mg", 0.3321, 0.4561, 0.8177], ["O", 0.2399, 0.0862, 0.1117], ["Nd", 0.1008, 0.992, 0.8859], ["O", 0.1128, 0.0988, 0.3605], ["Nd", 0.1521, 0.739, 0.2048], ["O", 0.9783, 0.09, 0.006], ["Nd", 0.9464, 0.855, 0.5165], ["Nd", 0.5011, 0.4289, 0.1107], ["O", 0.279, 0.3431, 0.7095]]}, "run_times": ["r²SCAN and HSE06 on the channel's crystal in our DFT code (8 atoms): 64 s on 16 vCPUs (AMD EPYC).", "melt, quench and vibrations of the glass with PET-MAD, 6 runs (111 atoms): 1,107 to 4,014 s each on 4 vCPUs (AMD EPYC, Intel Xeon).", "r²SCAN relaxation of the glass in our DFT code, 6 runs (111 atoms): 157 to 807 s each on 16 vCPUs (AMD EPYC, Intel Xeon).", "levels of the glass in our DFT code, once with HSE06 and twice with dielectric-dependent PBE0, 6 runs (111 atoms): 294 to 798 s each on 16 vCPUs (AMD EPYC, Intel Xeon).", "melt and quench of the insulator on the channel with PET-MAD, 10 runs (265 atoms): 499 to 1,721 s each on 16 vCPUs (AMD EPYC, Intel Xeon).", "r²SCAN relaxation of the stack in our DFT code, 10 runs (265 atoms): 516 to 1,469 s each on 16 vCPUs (AMD EPYC, Intel Xeon)."]}